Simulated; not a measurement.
{"formula": "Cu2ScSb2O4Se2", "space_group": "I4/mmm", "property": "relaxed structure and formation energy", "method": {"name": "r²SCAN+rVV10", "program": "dft", "known_error": "On layered crystals in our tests, it missed measured formation enthalpies by 0.08 eV per atom and volumes by 1.9% on average. Its competing phases and elements may have used any of our builds. Put on one zero, their energies agreed within 0.13 meV per atom in nine of ten, but about one magnetic run in fifty ended in another state."}, "notes": ["A learned potential took the relaxation's first steps, and DFT finished it. No distortion of lower symmetry was looked for, except any that an order of spins or orbitals brings, so the crystal may be unstable against one.", "The values with spin–orbit coupling rest on a further run, with no atom moved. All the others leave it out.", "The hull is built from a list of measured and predicted phases of these elements, in the same method. Most of those were relaxed by a learned potential and then loosely by DFT, which in a few left the potential's cell as it was.", "In our tests the cohesive energies of 22 transition metals missed by 0.4 eV per atom on average, and a compound carries its elements' errors in proportion.", "The states at the Fermi level are averaged over about 0.1 eV.", "Our list of phases has no other structure of this formula, so none was compared."], "structure": {"cell": {"a": 3.689, "c": 24.229}, "sites": [["Cu", "4d", 0, 0.5, 0.25], ["Sc", "2a", 0, 0, 0], ["Sb", "4e", 0, 0, 0.4026], ["O", "8g", 0, 0.5, 0.053], ["Se", "4e", 0, 0, 0.1849]], "relaxed_in": "r²SCAN+rVV10", "before_relaxation": {"source": "a calculated one from the Alexandria database", "space_group": "I4/mmm", "cell": {"a": 3.732, "c": 24.642}, "sites": [["Cu", "4d", 0, 0.5, 0.25], ["Sc", "2a", 0, 0, 0], ["Sb", "4e", 0, 0, 0.4032], ["O", "8g", 0, 0.5, 0.0526], ["Se", "4e", 0, 0, 0.1851]]}}, "values": {"formation_energy_eV_per_atom": -1.513, "energy_above_hull_meV_per_atom": 14, "cohesive_energy_eV_per_atom": 4.68, "band_gap_eV": 0.0, "states_at_fermi_level_per_eV_per_atom": 0.17, "unenhanced_sommerfeld_coefficient_mJ_per_K2_per_mol_of_atoms": 0.41, "density_g_per_cm3": 6.42, "volume_Å3_per_atom": 14.99, "magnetic_order": "none", "formation_energy_with_spin_orbit_eV_per_atom": -1.506, "band_gap_with_spin_orbit_eV": 0.0, "states_at_fermi_level_with_spin_orbit_per_eV_per_atom": 0.17, "dimensions_of_bonding": 3, "is_polar": false, "nearest_neighbours_Å": {"Sb–O": 2.14, "Sc–O": 2.25, "Cu–Se": 2.43}, "neighbours": {"Cu": "4 Se at 2.43 Å and 4 Cu at 2.61 Å [CuSe₄ tetrahedron, angles 99 to 115°]", "Sc": "8 O at 2.25 Å [ScO₈ cube]", "Sb": "4 O at 2.14 Å and 4 Se at 3.36 Å", "O": "2 Sb at 2.14 Å and 2 Sc at 2.25 Å", "Se": "4 Cu at 2.43 Å and 4 Sb at 3.36 Å"}, "shortest_distances_of_other_pairs_Å": {"Sc–Sb": 3.52, "Sc–Sc": 3.69, "Sb–Sb": 3.69}, "lowest_mixture_of_other_formulas": [{"formula": "Sc11Sb3O24", "space_group": "P1", "share_of_atoms": 0.314, "formation_energy_eV_per_atom": -3.315, "structure_is_by_analogy": true}, {"formula": "Sb2O3", "space_group": "Pccn", "share_of_atoms": 0.276, "formation_energy_eV_per_atom": -1.449, "structure_is_from": "the Materials Project"}, {"formula": "Cu3Se2", "space_group": "P-42_1m", "share_of_atoms": 0.22, "formation_energy_eV_per_atom": -0.182, "structure_is_from": "the Materials Project"}, {"formula": "CuSbSe2", "space_group": "Pnma", "share_of_atoms": 0.187, "formation_energy_eV_per_atom": -0.246, "structure_is_from": "the Materials Project"}, {"formula": "Cu", "share_of_atoms": 0.003}], "energy_above_that_mixture_meV_per_atom": 14}, "notes_on_the_results": {"notes": ["Through its 4 Se, Cu shares edges with 4 Cu and 4 Sb, and corners with 4 Cu (Cu–Se–Cu 99°) and 8 Sb. Through its 8 O, Sc shares edges with 4 Sc and 8 Sb. Through its 4 O and 4 Se, Sb shares faces with 4 Sb, edges with 4 Cu and 4 Sc, and corners with 8 Cu and 4 Sb.", "The strongest bonds, judged by their lengths, form layers, but the longer bonds between those, of which the shortest is Sb–Se at 3.36 Å, add up to enough for the network to count as three-dimensional. They wouldn't if all were about 0.1 Å longer, so calling it three-dimensional says little about how firmly the layers hold.", "The formation energy is relative to fcc Cu, hcp Sc (ferromagnetic in r²SCAN+rVV10, unlike the real metal; the moments lower that metal by about 40 meV per Sc atom), rhombohedral Sb, O₂ molecules and trigonal Se.", "The Sb₂O₃ in the mixture lies 4 meV per atom below its usual form, which is in space group Fd-3m (COD 9007609).", "No lower state came from starting with parallel or opposed spins.", "Its Fermi level lies about 0.4 eV below a gap of about 0.3 eV, with 1 hole between them for every 11 atoms."]}, "run_times": {"relaxation_and_ground_state": ["The learned potential PET-MAD, first guess at the structure, which DFT may not use (11 atoms): 19 s on 4 vCPUs (AMD EPYC).", "r²SCAN+rVV10 single point, 6 runs (11 atoms): from 11 s (49 k-points, spin-polarised) to 26 s (200 k-points, spin-polarised, light settings) on 4 vCPUs, summing to 98 s.", "r²SCAN+rVV10 single point, 3 runs (22 atoms, 100 k-points, spin-polarised, light settings): 12 to 14 s each on 16 vCPUs (AMD EPYC), summing to 40 s.", "r²SCAN+rVV10 relaxation, 2 runs (11 atoms): 14 s (256 k-points, 7 steps) and 15 s (512 k-points, 5 steps) on 16 vCPUs (AMD EPYC).", "r²SCAN+rVV10 single point with band energies (11 atoms, 256 k-points, bands at 152 k-points): 12 s on 16 vCPUs (AMD EPYC).", "r²SCAN+rVV10 single point with density of states (11 atoms, 144 k-points, 1,152-point k-mesh for the density of states): 10 s on 16 vCPUs (AMD EPYC).", "r²SCAN+rVV10+SOC single point with density of states (11 atoms, 144 k-points, 1,152-point k-mesh for the density of states): 22 s on 16 vCPUs (AMD EPYC).", "Together these used 38 vCPU-minutes."]}}